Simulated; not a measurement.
{"formula": "TiB2", "space_group": "P6/mmm", "property": "the elastic constants, and the bulk, shear and Young's moduli", "method": {"name": "small strains, starting from the crystal as relaxed in AM05", "program": "VASP 6.6.1", "run_in": "AM05", "as_run": ["VASP strained the relaxed crystal, in AM05."], "in_general": "The cell is strained slightly along each independent direction, its atoms are relaxed, and the elastic constants are read from the stresses, in the ground state's own method and magnetic order. The moduli are Hill's means for a dense polycrystal at 0 K. They say how a perfect crystal gives at first, and nothing of when it yields or breaks. Our DFT code, VASP or ABINIT gives the forces and stresses, and our own scripts fit the constants to them. Outside our DFT code they also relax the atoms, and they correct VASP's stress for its cutoff."}, "notes": ["VASP strained the relaxed crystal, in AM05."], "values": {"bulk_modulus_in_GPa": 268, "shear_modulus_in_GPa": 273, "Young's_modulus_in_GPa": 612}, "structure": {"cell": {"a": 3.016, "c": 3.176}, "sites": [["Ti", "1a", 0, 0, 0], ["B", "2d", "1/3", "2/3", 0.5]], "relaxed_in": "AM05", "starting_structure": "a measured one from the Crystallography Open Database"}, "notes_on_the_results": {"notes": ["Elastic constants in GPa (atoms relaxed under strains of about 2%, x along a and y in the plane of a and b): C₁₁ = 682, C₁₂ = 71.4, C₁₃ = 114, C₃₃ = 475, C₄₄ = 282.", "A polycrystal, by Hill's mean: bulk modulus 268 GPa, shear modulus 273 GPa, Young's modulus 612 GPa, Poisson's ratio 0.12."]}, "run_times": {"this_calculation": ["The learned potential PET-OMat, finite-difference Hessian to precondition DFT's relaxation, 4 runs (3 atoms): 1 to 14 s each on 4 vCPUs (Intel Xeon), summing to 29 s.", "VASP, AM05 relaxation in a fixed cell for the elastic constants, 4 runs (3 atoms, 13,248 k-points): from 25 s (1 step) to 9.8 min (2 steps) on 16 vCPUs, summing to 15 min.", "Together these used 4.1 vCPU-hours."]}}